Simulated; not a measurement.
{"material": "amorphous Ba₀.₉Al₀.₁O₁.₀₅ on 4H-SiC", "family": "amorphous insulators on GaN and silicon carbide", "design": {"channel": "4H-SiC", "host": "Ba", "guest": "Al", "share": 0.1, "nitrogen": 0}, "what": "one periodic stack of amorphous Ba₀.₉Al₀.₁O₁.₀₅ and 4H-SiC(0001), with two interfaces", "formula": "Al4Ba37C120H24O55Si120", "method": "Quenched from the melt with the learned potential PET-MAD, and partly relaxed in r²SCAN with the channel's inner planes held. The barriers use this stack's line-up, HSE06 edges for the channel, and dielectric-dependent PBE0 edges for the vibrating glass. The channel is two mirrored halves, whose backs are capped with hydrogen and face each other across a gap.", "check_against_measurements": {"summary": "Barriers for holes were compared with 18 photoemission values from three groups, mostly of simple oxides on GaN. A change of insulator within one group's values was 0.63 eV off, against 1.03 eV for predicting no change, but among the metal oxides alone it was hardly better than predicting no change. Barriers for electrons failed the same check (1.6 eV off, no better than no change), and oxynitrides, the interface's own dipole and the other properties are unchecked.", "properties": {"barrier for holes": {"bar": "missed, with an error in a change of 0.63 eV, where 0.5 was allowed and predicting no change gives 1.03", "least_change_taken_as_resolved": "0.65 eV"}}, "failed": {"barrier for electrons": "an error in a change of 1.63 eV, against a bar of 0.50 and 1.60 for predicting no change"}}, "known_limit": "Against 12 measured cases on GaN and SiC, ten of this method's conduction edges were within about 0.8 eV, as often high as low. MgO's was about 3 eV too low, and that of an oxide of Al and Ti 1.5 eV too high. So a change in the barrier for electrons between insulators was no better than predicting none.", "caveats": ["By our own rule, a cell is partly crystallised if its cations' strongest Bragg peak is over half a perfect crystal's. Glassy ones have 0.15 to 0.4 of it, and some lie between.", "The hybrid's gaps of these glasses can miss those of real films by about 2 eV either way. Silica's is 9.9 eV against a measured 8.9 (Afanas'ev and Stesmans, 2000), and MgO's barriers on GaN are 2.3 eV for holes and 0.1 for electrons, against a measured 1.2 and 2.8 (Supardan and colleagues, 2019)."], "quench_ps": 13.8, "partly_crystallised": false, "strongest_bragg_peak_of_the_cations": 0.34, "barriers_ev": {"electrons": 0.232, "holes": 0.74}, "r2scan_gap_at_one_k_point_ev": 1.227, "largest_force_left_ev_angstrom": 0.149, "structure_from_learned_potential": {"lattice_angstrom": [[9.228, 5.328, 0.0], [-9.228, 5.328, 0.0], [0.0, 0.0, 50.931]], "sites_fractional": [["Si", 0.0021, 0.5009, 0.5411], ["Si", 0.162, 0.837, 0.5409], ["Si", 0.0016, 0.0079, 0.5402], ["Si", 0.1718, 0.335, 0.5392], ["Si", 0.3363, 0.6727, 0.5392], ["Si", 0.3305, 0.1678, 0.5376], ["Si", 0.5009, 0.5017, 0.5272], ["Si", 0.6682, 0.8353, 0.54], ["Si", 0.4968, 0.0019, 0.5373], ["Si", 0.6685, 0.3348, 0.5368], ["Si", 0.8304, 0.6621, 0.54], ["Si", 0.8285, 0.1661, 0.5398], ["C", 0.167, 0.6696, 0.5276], ["C", 0.3293, 0.0006, 0.5258], ["C", 0.1677, 0.1693, 0.5257], ["C", 0.3338, 0.5041, 0.5252], ["C", 0.5023, 0.8365, 0.5265], ["C", 0.4997, 0.3329, 0.5246], ["C", 0.6686, 0.6694, 0.5257], ["C", 0.8322, 0.0011, 0.5268], ["C", 0.6649, 0.1675, 0.5252], ["C", 0.8358, 0.5005, 0.5264], ["C", 0.9953, 0.8342, 0.5275], ["C", 0.0016, 0.3337, 0.5276], ["Si", 0.1663, 0.6676, 0.4898], ["Si", 0.3315, 0.9992, 0.4889], ["Si", 0.1658, 0.1661, 0.4888], ["Si", 0.3317, 0.5007, 0.4877], ["Si", 0.5006, 0.8345, 0.4891], ["Si", 0.4997, 0.3318, 0.4873], ["Si", 0.6689, 0.6691, 0.4879], ["Si", 0.8332, 0.0005, 0.4895], ["Si", 0.667, 0.1666, 0.4885], ["Si", 0.8352, 0.5005, 0.4891], ["Si", 0.9994, 0.8335, 0.4898], ["Si", 0.9998, 0.333, 0.4898], ["C", 0.1667, 0.5, 0.4764], ["C", 0.3333, 0.8333, 0.4764], ["C", 0.1667, 1.0, 0.4764], ["C", 0.3333, 0.3333, 0.4764], ["C", 0.5, 0.6667, 0.4764], ["C", 0.5, 0.1667, 0.4764], ["C", 0.6667, 0.5, 0.4764], ["C", 0.8333, 0.8333, 0.4764], ["C", 0.6667, 1.0, 0.4764], ["C", 0.8333, 0.3333, 0.4764], ["C", 0.0, 0.6667, 0.4764], ["C", 0.0, 0.1667, 0.4764], ["Si", 0.1667, 0.5, 0.4392], ["Si", 0.3333, 0.8333, 0.4392], ["Si", 0.1667, 1.0, 0.4392], ["Si", 0.3333, 0.3333, 0.4392], ["Si", 0.5, 0.6667, 0.4392], ["Si", 0.5, 0.1667, 0.4392], ["Si", 0.6667, 0.5, 0.4392], ["Si", 0.8333, 0.8333, 0.4392], ["Si", 0.6667, 1.0, 0.4392], ["Si", 0.8333, 0.3333, 0.4392], ["Si", 0.0, 0.6667, 0.4392], ["Si", 0.0, 0.1667, 0.4392], ["C", 0.1667, 0.6667, 0.4268], ["C", 0.3333, 0.0, 0.4268], ["C", 0.1667, 0.1667, 0.4268], ["C", 0.3333, 0.5, 0.4268], ["C", 0.5, 0.8333, 0.4268], ["C", 0.5, 0.3333, 0.4268], ["C", 0.6667, 0.6667, 0.4268], ["C", 0.8333, 0.0, 0.4268], ["C", 0.6667, 0.1667, 0.4268], ["C", 0.8333, 0.5, 0.4268], ["C", 0.0, 0.8333, 0.4268], ["C", 0.0, 0.3333, 0.4268], ["Si", 0.1667, 0.6667, 0.3897], ["Si", 0.3333, 0.0, 0.3897], ["Si", 0.1667, 0.1667, 0.3897], ["Si", 0.3333, 0.5, 0.3897], ["Si", 0.5, 0.8333, 0.3897], ["Si", 0.5, 0.3333, 0.3897], ["Si", 0.6667, 0.6667, 0.3897], ["Si", 0.8333, 0.0, 0.3897], ["Si", 0.6667, 0.1667, 0.3897], ["Si", 0.8333, 0.5, 0.3897], ["Si", 0.0, 0.8333, 0.3897], ["Si", 0.0, 0.3333, 0.3897], ["C", 1.0, 0.5, 0.3775], ["C", 0.1667, 0.8333, 0.3775], ["C", 0.0, 0.0, 0.3775], ["C", 0.1667, 0.3333, 0.3775], ["C", 0.3333, 0.6667, 0.3775], ["C", 0.3333, 0.1667, 0.3775], ["C", 0.5, 0.5, 0.3775], ["C", 0.6667, 0.8333, 0.3775], ["C", 0.5, 1.0, 0.3775], ["C", 0.6667, 0.3333, 0.3775], ["C", 0.8333, 0.6667, 0.3775], ["C", 0.8333, 0.1667, 0.3775], ["Si", 1.0, 0.5, 0.3403], ["Si", 0.1667, 0.8333, 0.3403], ["Si", 0.0, 0.0, 0.3403], ["Si", 0.1667, 0.3333, 0.3403], ["Si", 0.3333, 0.6667, 0.3403], ["Si", 0.3333, 0.1667, 0.3403], ["Si", 0.5, 0.5, 0.3403], ["Si", 0.6667, 0.8333, 0.3403], ["Si", 0.5, 1.0, 0.3403], ["Si", 0.6667, 0.3333, 0.3403], ["Si", 0.8333, 0.6667, 0.3403], ["Si", 0.8333, 0.1667, 0.3403], ["C", 0.1667, 0.6667, 0.3279], ["C", 0.3333, 0.0, 0.3279], ["C", 0.1667, 0.1667, 0.3279], ["C", 0.3333, 0.5, 0.3279], ["C", 0.5, 0.8333, 0.3279], ["C", 0.5, 0.3333, 0.3279], ["C", 0.6667, 0.6667, 0.3279], ["C", 0.8333, 0.0, 0.3279], ["C", 0.6667, 0.1667, 0.3279], ["C", 0.8333, 0.5, 0.3279], ["C", 0.0, 0.8333, 0.3279], ["C", 0.0, 0.3333, 0.3279], ["H", 0.1667, 0.6667, 0.3069], ["H", 0.3333, 0.0, 0.3069], ["H", 0.1667, 0.1667, 0.3069], ["H", 0.3333, 0.5, 0.3069], ["H", 0.5, 0.8333, 0.3069], ["H", 0.5, 0.3333, 0.3069], ["H", 0.6667, 0.6667, 0.3069], ["H", 0.8333, 0.0, 0.3069], ["H", 0.6667, 0.1667, 0.3069], ["H", 0.8333, 0.5, 0.3069], ["H", 0.0, 0.8333, 0.3069], ["H", 0.0, 0.3333, 0.3069], ["Si", 0.9952, 0.4964, 0.9965], ["Si", 0.1646, 0.8353, 0.9968], ["Si", 0.0004, 0.0019, 0.9991], ["Si", 0.17, 0.335, 0.0005], ["Si", 0.3305, 0.6676, 0.9997], ["Si", 0.3334, 0.1663, 0.0086], ["Si", 0.4974, 0.5002, 0.001], ["Si", 0.6635, 0.8308, 0.9977], ["Si", 0.5008, 0.0001, 0.9983], ["Si", 0.6681, 0.3367, 0.9977], ["Si", 0.8339, 0.6674, 0.9981], ["Si", 0.831, 0.165, 0.0092], ["C", 0.1621, 0.6662, 0.0105], ["C", 0.3337, 0.9986, 0.0122], ["C", 0.1665, 0.1679, 0.013], ["C", 0.3317, 0.5011, 0.0133], ["C", 0.4989, 0.8341, 0.0116], ["C", 0.5017, 0.3345, 0.0127], ["C", 0.6657, 0.6663, 0.0118], ["C", 0.8314, 0.9973, 0.0125], ["C", 0.6649, 0.1685, 0.0121], ["C", 0.8329, 0.4993, 0.0113], ["C", 0.0003, 0.8358, 0.0115], ["C", 0.0012, 0.3329, 0.0121], ["Si", 0.1648, 0.6667, 0.0482], ["Si", 0.3328, 0.9979, 0.0498], ["Si", 0.1661, 0.1667, 0.0504], ["Si", 0.3334, 0.501, 0.0497], ["Si", 0.4997, 0.833, 0.0488], ["Si", 0.5017, 0.3349, 0.0502], ["Si", 0.6665, 0.667, 0.0488], ["Si", 0.8324, 0.9976, 0.0501], ["Si", 0.6656, 0.1672, 0.05], ["Si", 0.8339, 0.5006, 0.0484], ["Si", 0.0, 0.833, 0.0486], ["Si", 0.0014, 0.3352, 0.05], ["C", 0.1667, 0.5, 0.0617], ["C", 0.3333, 0.8333, 0.0617], ["C", 0.1667, 1.0, 0.0617], ["C", 0.3333, 0.3333, 0.0617], ["C", 0.5, 0.6667, 0.0617], ["C", 0.5, 0.1667, 0.0617], ["C", 0.6667, 0.5, 0.0617], ["C", 0.8333, 0.8333, 0.0617], ["C", 0.6667, 1.0, 0.0617], ["C", 0.8333, 0.3333, 0.0617], ["C", 0.0, 0.6667, 0.0617], ["C", 0.0, 0.1667, 0.0617], ["Si", 0.1667, 0.5, 0.0989], ["Si", 0.3333, 0.8333, 0.0989], ["Si", 0.1667, 1.0, 0.0989], ["Si", 0.3333, 0.3333, 0.0989], ["Si", 0.5, 0.6667, 0.0989], ["Si", 0.5, 0.1667, 0.0989], ["Si", 0.6667, 0.5, 0.0989], ["Si", 0.8333, 0.8333, 0.0989], ["Si", 0.6667, 1.0, 0.0989], ["Si", 0.8333, 0.3333, 0.0989], ["Si", 0.0, 0.6667, 0.0989], ["Si", 0.0, 0.1667, 0.0989], ["C", 0.1667, 0.6667, 0.1113], ["C", 0.3333, 0.0, 0.1113], ["C", 0.1667, 0.1667, 0.1113], ["C", 0.3333, 0.5, 0.1113], ["C", 0.5, 0.8333, 0.1113], ["C", 0.5, 0.3333, 0.1113], ["C", 0.6667, 0.6667, 0.1113], ["C", 0.8333, 0.0, 0.1113], ["C", 0.6667, 0.1667, 0.1113], ["C", 0.8333, 0.5, 0.1113], ["C", 0.0, 0.8333, 0.1113], ["C", 0.0, 0.3333, 0.1113], ["Si", 0.1667, 0.6667, 0.1483], ["Si", 0.3333, 0.0, 0.1483], ["Si", 0.1667, 0.1667, 0.1483], ["Si", 0.3333, 0.5, 0.1483], ["Si", 0.5, 0.8333, 0.1483], ["Si", 0.5, 0.3333, 0.1483], ["Si", 0.6667, 0.6667, 0.1483], ["Si", 0.8333, 0.0, 0.1483], ["Si", 0.6667, 0.1667, 0.1483], ["Si", 0.8333, 0.5, 0.1483], ["Si", 0.0, 0.8333, 0.1483], ["Si", 0.0, 0.3333, 0.1483], ["C", 1.0, 0.5, 0.1606], ["C", 0.1667, 0.8333, 0.1606], ["C", 0.0, 0.0, 0.1606], ["C", 0.1667, 0.3333, 0.1606], ["C", 0.3333, 0.6667, 0.1606], ["C", 0.3333, 0.1667, 0.1606], ["C", 0.5, 0.5, 0.1606], ["C", 0.6667, 0.8333, 0.1606], ["C", 0.5, 1.0, 0.1606], ["C", 0.6667, 0.3333, 0.1606], ["C", 0.8333, 0.6667, 0.1606], ["C", 0.8333, 0.1667, 0.1606], ["Si", 1.0, 0.5, 0.1977], ["Si", 0.1667, 0.8333, 0.1977], ["Si", 0.0, 0.0, 0.1977], ["Si", 0.1667, 0.3333, 0.1977], ["Si", 0.3333, 0.6667, 0.1977], ["Si", 0.3333, 0.1667, 0.1977], ["Si", 0.5, 0.5, 0.1977], ["Si", 0.6667, 0.8333, 0.1977], ["Si", 0.5, 1.0, 0.1977], ["Si", 0.6667, 0.3333, 0.1977], ["Si", 0.8333, 0.6667, 0.1977], ["Si", 0.8333, 0.1667, 0.1977], ["C", 0.1667, 0.6667, 0.2101], ["C", 0.3333, 0.0, 0.2101], ["C", 0.1667, 0.1667, 0.2101], ["C", 0.3333, 0.5, 0.2101], ["C", 0.5, 0.8333, 0.2101], ["C", 0.5, 0.3333, 0.2101], ["C", 0.6667, 0.6667, 0.2101], ["C", 0.8333, 0.0, 0.2101], ["C", 0.6667, 0.1667, 0.2101], ["C", 0.8333, 0.5, 0.2101], ["C", 0.0, 0.8333, 0.2101], ["C", 0.0, 0.3333, 0.2101], ["H", 0.1667, 0.6667, 0.2311], ["H", 0.3333, 0.0, 0.2311], ["H", 0.1667, 0.1667, 0.2311], ["H", 0.3333, 0.5, 0.2311], ["H", 0.5, 0.8333, 0.2311], ["H", 0.5, 0.3333, 0.2311], ["H", 0.6667, 0.6667, 0.2311], ["H", 0.8333, 0.0, 0.2311], ["H", 0.6667, 0.1667, 0.2311], ["H", 0.8333, 0.5, 0.2311], ["H", 0.0, 0.8333, 0.2311], ["H", 0.0, 0.3333, 0.2311], ["Ba", 0.6053, 0.6816, 0.8669], ["O", 0.1786, 0.8569, 0.9657], ["Ba", 0.6529, 0.6135, 0.9317], ["O", 0.0665, 0.7835, 0.7999], ["O", 0.0008, 0.5, 0.5732], ["O", 0.9328, 0.6436, 0.9021], ["Ba", 0.9023, 0.5884, 0.6767], ["O", 0.2091, 0.0634, 0.9015], ["O", 0.7499, 0.6281, 0.6417], ["O", 0.7358, 0.8555, 0.9052], ["O", 0.3116, 0.9459, 0.7102], ["O", 0.3517, 0.6709, 0.5709], ["O", 0.6386, 0.1165, 0.9053], ["O", 0.7482, 0.9803, 0.7043], ["O", 0.014, 0.3064, 0.9063], ["Ba", 0.5085, 0.4063, 0.665], ["Ba", 0.6649, 0.3829, 0.737], ["O", 0.3611, 0.5307, 0.922], ["O", 0.1908, 0.0622, 0.8258], ["O", 0.4895, 0.0146, 0.5695], ["Ba", 0.5181, 0.9489, 0.735], ["O", 0.4725, 0.4807, 0.9693], ["O", 0.3525, 0.184, 0.5698], ["O", 0.0088, 0.0337, 0.9685], ["O", 0.011, 0.4842, 0.6403], ["Ba", 0.4311, 0.0928, 0.8755], ["O", 0.4977, 0.5966, 0.6958], ["Al", 0.329, 0.4967, 0.9548], ["O", 0.7035, 0.8919, 0.7756], ["O", 0.859, 0.049, 0.6346], ["Al", 0.3829, 0.7928, 0.8534], ["O", 0.0923, 0.3135, 0.7022], ["Ba", 0.2556, 0.5388, 0.6628], ["O", 0.3486, 0.021, 0.7837], ["O", 0.8361, 0.6689, 0.967], ["O", 0.5716, 0.9204, 0.8501], ["Ba", 0.0115, 0.2927, 0.602], ["Ba", 0.2848, 0.2313, 0.7805], ["Ba", 0.4675, 0.5297, 0.5881], ["O", 0.43, 0.8059, 0.6433], ["O", 0.8188, 0.8106, 0.8433], ["Ba", 0.8052, 0.0674, 0.8764], ["O", 0.0147, 0.0349, 0.5715], ["O", 0.3012, 0.8681, 0.8334], ["O", 0.6675, 0.818, 0.5718], ["O", 0.0759, 0.0417, 0.7504], ["O", 0.6711, 0.8388, 0.9666], ["O", 0.5032, 0.4807, 0.7604], ["Ba", 0.2522, 0.3182, 0.889], ["O", 0.6464, 0.3247, 0.5687], ["O", 0.8087, 0.1613, 0.5713], ["Ba", 0.1297, 0.828, 0.7476], ["O", 0.1797, 0.34, 0.9684], ["Ba", 0.6243, 0.9698, 0.6053], ["Ba", 0.6566, 0.8082, 0.6639], ["O", 0.5112, 0.1856, 0.6163], ["Ba", 0.3948, 0.1621, 0.9436], ["Ba", 0.9304, 0.9292, 0.8013], ["O", 0.5174, 0.3495, 0.9047], ["Ba", 0.003, 0.8734, 0.9313], ["Ba", 0.8633, 0.2183, 0.6742], ["Ba", 0.1377, 0.602, 0.9191], ["Ba", 0.7646, 0.3796, 0.9181], ["Al", 0.4986, 0.1712, 0.5826], ["O", 0.3261, 0.4215, 0.6285], ["Ba", 0.1569, 0.5825, 0.8022], ["O", 0.329, 0.6503, 0.9678], ["O", 0.1569, 0.8457, 0.5726], ["Ba", 0.7139, 0.75, 0.7321], ["O", 0.3576, 0.7197, 0.7682], ["O", 0.8772, 0.6501, 0.7241], ["Ba", 0.8855, 0.843, 0.6027], ["O", 0.985, 0.4639, 0.9656], ["O", 0.2075, 0.3515, 0.5703], ["O", 0.6497, 0.3281, 0.9666], ["Ba", 0.2315, 0.1595, 0.6158], ["Ba", 0.9088, 0.1857, 0.9468], ["Ba", 0.5705, 0.0186, 0.7992], ["Ba", 0.2089, 0.7072, 0.6042], ["Ba", 0.3, 0.5051, 0.7347], ["Ba", 0.1066, 0.0762, 0.6985], ["Ba", 0.5191, 0.6559, 0.7953], ["O", 0.3216, 0.7972, 0.8856], ["O", 0.8025, 0.6389, 0.5714], ["O", 0.2821, 0.1432, 0.6628], ["Ba", 0.0417, 0.8177, 0.8628], ["Ba", 0.922, 0.1792, 0.7483], ["O", 0.136, 0.3674, 0.7764], ["Al", 0.2302, 0.9376, 0.8101], ["O", 0.3543, 0.6262, 0.8402], ["O", 0.6907, 0.3293, 0.6861], ["Ba", 0.7936, 0.4585, 0.6084], ["O", 0.5045, 0.0145, 0.9673], ["Ba", 0.4399, 0.0389, 0.6675], ["O", 0.689, 0.1893, 0.7593], ["Ba", 0.5165, 0.8658, 0.9284]]}, "structure_after_r2scan": {"lattice_angstrom": [[9.228, 5.328, 0.0], [-9.228, 5.328, 0.0], [0.0, 0.0, 50.931]], "sites_fractional": [["Si", 0.0024, 0.4987, 0.5407], ["Si", 0.162, 0.8352, 0.541], ["Si", 0.0011, 0.0062, 0.54], ["Si", 0.1719, 0.3335, 0.5389], ["Si", 0.337, 0.6712, 0.539], ["Si", 0.3303, 0.166, 0.5375], ["Si", 0.5006, 0.5007, 0.5281], ["Si", 0.6684, 0.8337, 0.5395], ["Si", 0.4971, 0.0005, 0.5371], ["Si", 0.668, 0.3332, 0.5364], ["Si", 0.8289, 0.659, 0.5395], ["Si", 0.8284, 0.1649, 0.5396], ["C", 0.1673, 0.6685, 0.5276], ["C", 0.3293, 0.999, 0.5258], ["C", 0.1674, 0.1674, 0.5255], ["C", 0.3337, 0.5028, 0.525], ["C", 0.5025, 0.8355, 0.5263], ["C", 0.4993, 0.3324, 0.5245], ["C", 0.6682, 0.6679, 0.5253], ["C", 0.8325, 0.0003, 0.5266], ["C", 0.6649, 0.1662, 0.525], ["C", 0.8359, 0.4987, 0.5261], ["C", 0.9951, 0.8326, 0.5276], ["C", 0.0014, 0.3321, 0.5273], ["Si", 0.1666, 0.6675, 0.4899], ["Si", 0.3313, 0.9988, 0.4889], ["Si", 0.1658, 0.1658, 0.4889], ["Si", 0.332, 0.5005, 0.4877], ["Si", 0.5007, 0.8344, 0.4891], ["Si", 0.4996, 0.3319, 0.4873], ["Si", 0.6684, 0.6685, 0.4878], ["Si", 0.8331, 0.0003, 0.4895], ["Si", 0.6672, 0.1664, 0.4885], ["Si", 0.8352, 0.5, 0.4891], ["Si", 0.9993, 0.833, 0.4899], ["Si", 0.9998, 0.3325, 0.4898], ["C", 0.1667, 0.5, 0.4764], ["C", 0.3333, 0.8333, 0.4764], ["C", 0.1667, 1.0, 0.4764], ["C", 0.3333, 0.3333, 0.4764], ["C", 0.5, 0.6667, 0.4764], ["C", 0.5, 0.1667, 0.4764], ["C", 0.6667, 0.5, 0.4764], ["C", 0.8333, 0.8333, 0.4764], ["C", 0.6667, 1.0, 0.4764], ["C", 0.8333, 0.3333, 0.4764], ["C", 0.0, 0.6667, 0.4764], ["C", 0.0, 0.1667, 0.4764], ["Si", 0.1667, 0.5, 0.4392], ["Si", 0.3333, 0.8333, 0.4392], ["Si", 0.1667, 1.0, 0.4392], ["Si", 0.3333, 0.3333, 0.4392], ["Si", 0.5, 0.6667, 0.4392], ["Si", 0.5, 0.1667, 0.4392], ["Si", 0.6667, 0.5, 0.4392], ["Si", 0.8333, 0.8333, 0.4392], ["Si", 0.6667, 1.0, 0.4392], ["Si", 0.8333, 0.3333, 0.4392], ["Si", 0.0, 0.6667, 0.4392], ["Si", 0.0, 0.1667, 0.4392], ["C", 0.1667, 0.6667, 0.4268], ["C", 0.3333, 0.0, 0.4268], ["C", 0.1667, 0.1667, 0.4268], ["C", 0.3333, 0.5, 0.4268], ["C", 0.5, 0.8333, 0.4268], ["C", 0.5, 0.3333, 0.4268], ["C", 0.6667, 0.6667, 0.4268], ["C", 0.8333, 0.0, 0.4268], ["C", 0.6667, 0.1667, 0.4268], ["C", 0.8333, 0.5, 0.4268], ["C", 0.0, 0.8333, 0.4268], ["C", 0.0, 0.3333, 0.4268], ["Si", 0.1667, 0.6667, 0.3897], ["Si", 0.3333, 0.0, 0.3897], ["Si", 0.1667, 0.1667, 0.3897], ["Si", 0.3333, 0.5, 0.3897], ["Si", 0.5, 0.8333, 0.3897], ["Si", 0.5, 0.3333, 0.3897], ["Si", 0.6667, 0.6667, 0.3897], ["Si", 0.8333, 0.0, 0.3897], ["Si", 0.6667, 0.1667, 0.3897], ["Si", 0.8333, 0.5, 0.3897], ["Si", 0.0, 0.8333, 0.3897], ["Si", 0.0, 0.3333, 0.3897], ["C", 1.0, 0.5, 0.3775], ["C", 0.1667, 0.8333, 0.3775], ["C", 0.0, 0.0, 0.3775], ["C", 0.1667, 0.3333, 0.3775], ["C", 0.3333, 0.6667, 0.3775], ["C", 0.3333, 0.1667, 0.3775], ["C", 0.5, 0.5, 0.3775], ["C", 0.6667, 0.8333, 0.3775], ["C", 0.5, 1.0, 0.3775], ["C", 0.6667, 0.3333, 0.3775], ["C", 0.8333, 0.6667, 0.3775], ["C", 0.8333, 0.1667, 0.3775], ["Si", 1.0, 0.5, 0.3403], ["Si", 0.1667, 0.8333, 0.3403], ["Si", 0.0, 0.0, 0.3403], ["Si", 0.1667, 0.3333, 0.3403], ["Si", 0.3333, 0.6667, 0.3403], ["Si", 0.3333, 0.1667, 0.3403], ["Si", 0.5, 0.5, 0.3403], ["Si", 0.6667, 0.8333, 0.3403], ["Si", 0.5, 1.0, 0.3403], ["Si", 0.6667, 0.3333, 0.3403], ["Si", 0.8333, 0.6667, 0.3403], ["Si", 0.8333, 0.1667, 0.3403], ["C", 0.1667, 0.6667, 0.3279], ["C", 0.3333, 0.0, 0.3279], ["C", 0.1667, 0.1667, 0.3279], ["C", 0.3333, 0.5, 0.3279], ["C", 0.5, 0.8333, 0.3279], ["C", 0.5, 0.3333, 0.3279], ["C", 0.6667, 0.6667, 0.3279], ["C", 0.8333, 0.0, 0.3279], ["C", 0.6667, 0.1667, 0.3279], ["C", 0.8333, 0.5, 0.3279], ["C", 0.0, 0.8333, 0.3279], ["C", 0.0, 0.3333, 0.3279], ["H", 0.1667, 0.6667, 0.3069], ["H", 0.3333, 0.0, 0.3069], ["H", 0.1667, 0.1667, 0.3069], ["H", 0.3333, 0.5, 0.3069], ["H", 0.5, 0.8333, 0.3069], ["H", 0.5, 0.3333, 0.3069], ["H", 0.6667, 0.6667, 0.3069], ["H", 0.8333, 0.0, 0.3069], ["H", 0.6667, 0.1667, 0.3069], ["H", 0.8333, 0.5, 0.3069], ["H", 0.0, 0.8333, 0.3069], ["H", 0.0, 0.3333, 0.3069], ["Si", 0.9955, 0.4956, 0.9966], ["Si", 0.1651, 0.8337, 0.9966], ["Si", 0.0021, 0.001, 0.9988], ["Si", 0.1705, 0.3346, 0.0006], ["Si", 0.3316, 0.6674, 0.9998], ["Si", 0.3337, 0.1655, 0.0083], ["Si", 0.498, 0.4988, 0.0014], ["Si", 0.6641, 0.8295, 0.9978], ["Si", 0.5019, 0.9991, 0.9977], ["Si", 0.6687, 0.3362, 0.9974], ["Si", 0.8358, 0.667, 0.9982], ["Si", 0.8317, 0.1644, 0.0079], ["C", 0.1631, 0.6653, 0.0105], ["C", 0.3342, 0.9981, 0.0117], ["C", 0.1669, 0.1672, 0.013], ["C", 0.3326, 0.5009, 0.0133], ["C", 0.4997, 0.8336, 0.0115], ["C", 0.502, 0.3332, 0.0127], ["C", 0.6669, 0.6653, 0.0117], ["C", 0.8324, 0.9969, 0.0121], ["C", 0.6656, 0.1676, 0.0117], ["C", 0.8334, 0.4988, 0.0113], ["C", 0.0015, 0.8353, 0.0114], ["C", 0.0015, 0.3323, 0.0121], ["Si", 0.1647, 0.6664, 0.0481], ["Si", 0.333, 0.998, 0.0495], ["Si", 0.1661, 0.1664, 0.0503], ["Si", 0.3334, 0.5009, 0.0497], ["Si", 0.4998, 0.833, 0.0486], ["Si", 0.5016, 0.3345, 0.0501], ["Si", 0.6666, 0.6667, 0.0487], ["Si", 0.8325, 0.9977, 0.0497], ["Si", 0.6659, 0.167, 0.0496], ["Si", 0.8339, 0.5002, 0.0483], ["Si", 0.0002, 0.833, 0.0484], ["Si", 0.001, 0.3347, 0.0498], ["C", 0.1667, 0.5, 0.0617], ["C", 0.3333, 0.8333, 0.0617], ["C", 0.1667, 1.0, 0.0617], ["C", 0.3333, 0.3333, 0.0617], ["C", 0.5, 0.6667, 0.0617], ["C", 0.5, 0.1667, 0.0617], ["C", 0.6667, 0.5, 0.0617], ["C", 0.8333, 0.8333, 0.0617], ["C", 0.6667, 1.0, 0.0617], ["C", 0.8333, 0.3333, 0.0617], ["C", 0.0, 0.6667, 0.0617], ["C", 0.0, 0.1667, 0.0617], ["Si", 0.1667, 0.5, 0.0989], ["Si", 0.3333, 0.8333, 0.0989], ["Si", 0.1667, 1.0, 0.0989], ["Si", 0.3333, 0.3333, 0.0989], ["Si", 0.5, 0.6667, 0.0989], ["Si", 0.5, 0.1667, 0.0989], ["Si", 0.6667, 0.5, 0.0989], ["Si", 0.8333, 0.8333, 0.0989], ["Si", 0.6667, 1.0, 0.0989], ["Si", 0.8333, 0.3333, 0.0989], ["Si", 0.0, 0.6667, 0.0989], ["Si", 0.0, 0.1667, 0.0989], ["C", 0.1667, 0.6667, 0.1113], ["C", 0.3333, 0.0, 0.1113], ["C", 0.1667, 0.1667, 0.1113], ["C", 0.3333, 0.5, 0.1113], ["C", 0.5, 0.8333, 0.1113], ["C", 0.5, 0.3333, 0.1113], ["C", 0.6667, 0.6667, 0.1113], ["C", 0.8333, 0.0, 0.1113], ["C", 0.6667, 0.1667, 0.1113], ["C", 0.8333, 0.5, 0.1113], ["C", 0.0, 0.8333, 0.1113], ["C", 0.0, 0.3333, 0.1113], ["Si", 0.1667, 0.6667, 0.1483], ["Si", 0.3333, 0.0, 0.1483], ["Si", 0.1667, 0.1667, 0.1483], ["Si", 0.3333, 0.5, 0.1483], ["Si", 0.5, 0.8333, 0.1483], ["Si", 0.5, 0.3333, 0.1483], ["Si", 0.6667, 0.6667, 0.1483], ["Si", 0.8333, 0.0, 0.1483], ["Si", 0.6667, 0.1667, 0.1483], ["Si", 0.8333, 0.5, 0.1483], ["Si", 0.0, 0.8333, 0.1483], ["Si", 0.0, 0.3333, 0.1483], ["C", 1.0, 0.5, 0.1606], ["C", 0.1667, 0.8333, 0.1606], ["C", 0.0, 0.0, 0.1606], ["C", 0.1667, 0.3333, 0.1606], ["C", 0.3333, 0.6667, 0.1606], ["C", 0.3333, 0.1667, 0.1606], ["C", 0.5, 0.5, 0.1606], ["C", 0.6667, 0.8333, 0.1606], ["C", 0.5, 1.0, 0.1606], ["C", 0.6667, 0.3333, 0.1606], ["C", 0.8333, 0.6667, 0.1606], ["C", 0.8333, 0.1667, 0.1606], ["Si", 1.0, 0.5, 0.1977], ["Si", 0.1667, 0.8333, 0.1977], ["Si", 0.0, 0.0, 0.1977], ["Si", 0.1667, 0.3333, 0.1977], ["Si", 0.3333, 0.6667, 0.1977], ["Si", 0.3333, 0.1667, 0.1977], ["Si", 0.5, 0.5, 0.1977], ["Si", 0.6667, 0.8333, 0.1977], ["Si", 0.5, 1.0, 0.1977], ["Si", 0.6667, 0.3333, 0.1977], ["Si", 0.8333, 0.6667, 0.1977], ["Si", 0.8333, 0.1667, 0.1977], ["C", 0.1667, 0.6667, 0.2101], ["C", 0.3333, 0.0, 0.2101], ["C", 0.1667, 0.1667, 0.2101], ["C", 0.3333, 0.5, 0.2101], ["C", 0.5, 0.8333, 0.2101], ["C", 0.5, 0.3333, 0.2101], ["C", 0.6667, 0.6667, 0.2101], ["C", 0.8333, 0.0, 0.2101], ["C", 0.6667, 0.1667, 0.2101], ["C", 0.8333, 0.5, 0.2101], ["C", 0.0, 0.8333, 0.2101], ["C", 0.0, 0.3333, 0.2101], ["H", 0.1667, 0.6667, 0.2311], ["H", 0.3333, 0.0, 0.2311], ["H", 0.1667, 0.1667, 0.2311], ["H", 0.3333, 0.5, 0.2311], ["H", 0.5, 0.8333, 0.2311], ["H", 0.5, 0.3333, 0.2311], ["H", 0.6667, 0.6667, 0.2311], ["H", 0.8333, 0.0, 0.2311], ["H", 0.6667, 0.1667, 0.2311], ["H", 0.8333, 0.5, 0.2311], ["H", 0.0, 0.8333, 0.2311], ["H", 0.0, 0.3333, 0.2311], ["Ba", 0.6744, 0.6827, 0.868], ["O", 0.1791, 0.851, 0.9653], ["Ba", 0.6544, 0.604, 0.9335], ["O", 0.0942, 0.7346, 0.7975], ["O", 0.0026, 0.4957, 0.5727], ["O", 0.9363, 0.6342, 0.9014], ["Ba", 0.8985, 0.5491, 0.6756], ["O", 0.2358, 0.0265, 0.9015], ["O", 0.7511, 0.6035, 0.6419], ["O", 0.7578, 0.8532, 0.9071], ["O", 0.3246, 0.8602, 0.7089], ["O", 0.354, 0.6679, 0.5706], ["O", 0.6599, 0.1145, 0.9031], ["O", 0.7981, 0.9399, 0.7033], ["O", 0.0328, 0.2968, 0.9057], ["Ba", 0.5046, 0.3636, 0.6637], ["Ba", 0.687, 0.3406, 0.7375], ["O", 0.3707, 0.5341, 0.9229], ["O", 0.2433, 0.0177, 0.8225], ["O", 0.4893, 0.0113, 0.5693], ["Ba", 0.5159, 0.8961, 0.7405], ["O", 0.4732, 0.4778, 0.9697], ["O", 0.3529, 0.1809, 0.5696], ["O", 0.0148, 0.0323, 0.968], ["O", 0.0197, 0.4684, 0.6399], ["Ba", 0.456, 0.089, 0.8746], ["O", 0.5053, 0.5633, 0.6952], ["Al", 0.3323, 0.4968, 0.9554], ["O", 0.7256, 0.8457, 0.7782], ["O", 0.8558, 0.0284, 0.6338], ["Al", 0.4103, 0.7537, 0.8551], ["O", 0.096, 0.277, 0.7036], ["Ba", 0.2639, 0.5258, 0.6637], ["O", 0.3818, 0.9598, 0.7796], ["O", 0.8429, 0.6696, 0.967], ["O", 0.5996, 0.8781, 0.8522], ["Ba", 0.0122, 0.2764, 0.6018], ["Ba", 0.3134, 0.1813, 0.7796], ["Ba", 0.4632, 0.5208, 0.5891], ["O", 0.4351, 0.7782, 0.6409], ["O", 0.8945, 0.8554, 0.8481], ["Ba", 0.8379, 0.0596, 0.8761], ["O", 0.0133, 0.0313, 0.5714], ["O", 0.3363, 0.8083, 0.8291], ["O", 0.6695, 0.8146, 0.5713], ["O", 0.1, 0.998, 0.7501], ["O", 0.6718, 0.8337, 0.9665], ["O", 0.526, 0.4359, 0.7603], ["Ba", 0.2842, 0.3559, 0.8865], ["O", 0.644, 0.3207, 0.5682], ["O", 0.8087, 0.16, 0.5711], ["Ba", 0.1343, 0.7754, 0.7454], ["O", 0.181, 0.3409, 0.9684], ["Ba", 0.6232, 0.9608, 0.6048], ["Ba", 0.6641, 0.7748, 0.6632], ["O", 0.5123, 0.1807, 0.616], ["Ba", 0.3912, 0.1538, 0.9429], ["Ba", 0.9671, 0.8934, 0.8016], ["O", 0.527, 0.3453, 0.9025], ["Ba", 0.0027, 0.8688, 0.9303], ["Ba", 0.8681, 0.1811, 0.6754], ["Ba", 0.1497, 0.6153, 0.9236], ["Ba", 0.7707, 0.374, 0.9181], ["Al", 0.4988, 0.1676, 0.5824], ["O", 0.3282, 0.395, 0.6299], ["Ba", 0.179, 0.5331, 0.8038], ["O", 0.3312, 0.6504, 0.9678], ["O", 0.1554, 0.8423, 0.5728], ["Ba", 0.7218, 0.7063, 0.7323], ["O", 0.3766, 0.6556, 0.7684], ["O", 0.8832, 0.6036, 0.724], ["Ba", 0.887, 0.8331, 0.6014], ["O", 0.9863, 0.4638, 0.9655], ["O", 0.2084, 0.3501, 0.5699], ["O", 0.6499, 0.3294, 0.9663], ["Ba", 0.2284, 0.1333, 0.6157], ["Ba", 0.9186, 0.1852, 0.946], ["Ba", 0.6119, 0.9842, 0.8028], ["Ba", 0.2066, 0.697, 0.6035], ["Ba", 0.3147, 0.4513, 0.7349], ["Ba", 0.0923, 0.0346, 0.6987], ["Ba", 0.5343, 0.6046, 0.7963], ["O", 0.3362, 0.7802, 0.8845], ["O", 0.7978, 0.6309, 0.5707], ["O", 0.2699, 0.0881, 0.6625], ["Ba", 0.101, 0.8157, 0.8648], ["Ba", 0.9391, 0.1334, 0.7502], ["O", 0.1582, 0.3108, 0.7794], ["Al", 0.2658, 0.8824, 0.8068], ["O", 0.3826, 0.5775, 0.847], ["O", 0.6894, 0.285, 0.686], ["Ba", 0.7993, 0.4477, 0.6067], ["O", 0.5059, 0.0114, 0.9665], ["Ba", 0.4386, 0.9955, 0.6686], ["O", 0.7192, 0.1523, 0.7615], ["Ba", 0.5335, 0.8671, 0.9271]]}, "definitions": "The barrier for holes is the channel's valence edge less the insulator's, and that for electrons is the insulator's conduction edge less the channel's. By our own rule, the glass's valence edge passes over one filled level for every 20 anions, which in oxides usually puts it 0.2 to 0.7 eV under the highest, and with nitrogen can put it further. Its conduction edge passes over up to as many empty levels that are spread over fewer than ten atoms.", "run_times": ["r²SCAN and HSE06 on the channel's crystal (8 atoms): 8 s on 16 vCPUs (Intel Xeon).", "melt, quench and vibrations of the glass with PET-MAD, 6 runs (90 atoms): 2,175 to 2,946 s each on 4 vCPUs (AMD EPYC).", "r²SCAN relaxation of the glass in the DFT code, 6 runs (90 atoms): 245 to 1,020 s each on 16 vCPUs (AMD EPYC, Intel Xeon).", "levels of the glass in the DFT code, once with HSE06 and twice with dielectric-dependent PBE0, 6 runs (90 atoms): 290 to 783 s each on 16 vCPUs (AMD EPYC, Intel Xeon).", "melt and quench of the insulator on the channel with PET-MAD, 10 runs (264 atoms): 1,151 to 4,107 s each on 16 vCPUs (AMD EPYC).", "r²SCAN relaxation of the stack in the DFT code, 10 runs (360 atoms): 385 to 1,014 s each on 16 vCPUs (AMD EPYC, Intel Xeon)."]}